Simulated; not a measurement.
{"formula": "LuVO4", "space_group": "I4_1/amd", "property": "quasiparticle band gap", "method": {"name": "G₀W₀ from r²SCAN with the DFT code's correction for the incomplete basis and the self-energy's off-diagonal terms, without phonons or spin–orbit coupling, but for the values that name the coupling", "program": "The DFT code, with the basis correction and the off-diagonal terms from", "known_error": "In our tests on 28 compounds of Ti, V or Cr, G₀W₀ from r²SCAN with the basis correction and the self-energy's diagonal alone missed 9 measured band gaps by 0.3 eV on average (by 6% in the median) and by 0.9 at worst, and was too wide in 7 and too narrow in 2. It lay from 0.27 eV below to 2.61 eV above the 19 measured optical gaps, which excitons can lower, and differed from them by 32% in the median. Spin–orbit coupling was included in 24 of those tests. This record also has the off-diagonal terms, which usually narrow the gaps of Lu's oxides. With them, we have no test against measurement on like compounds."}, "notes": ["For the gap with spin–orbit coupling, each band edge is moved as the coupling moves it in r²SCAN.", "r²SCAN puts lutetium's filled 4f level too high, so the change that the coupling makes there may be far too large.", "Excitons absorb light below this gap: by some tens of meV in a covalent semiconductor, by up to several tenths of an eV in an oxide, and by 1 to 4 eV where molecular ions or separate groups, such as NO₂⁻ or VO₄³⁻, hold them."], "caution": "Some of these results are doubtful; see the notes after them.", "values": {"band_gap_eV": 4.9, "gap_type": "direct, or nearly so", "valence_top_at": "Γ", "conduction_bottom_at": "Γ", "least_direct_gap_eV": 4.9, "numerical_error_eV": 0.25, "quasiparticle_weight_at_valence_top": 0.75, "quasiparticle_weight_at_conduction_bottom": 0.76, "gap_between_the_same_states_in_r²SCAN_eV": 3.32, "gap_between_the_same_states_with_bare_exchange_eV": 15.3, "band_gap_with_spin_orbit_eV": 4.9, "least_direct_gap_with_spin_orbit_eV": 4.9}, "measured": ["Measured: band gap 3.8 eV (single crystal).", "Measured: band gap 3.79 eV (normal-incidence reflectance maximum).", "Measured: band gap 3.87 eV (luminescence excitation spectra).", "Measured: band gap 3.76 eV (optical absorption).", "Measured: optical gap 3.76 eV (at an unstated temperature, by optical absorption, on a single crystal)."], "structure": {"origin_choice": 2, "cell": {"a": 7.017, "c": 6.214}, "sites": [["Lu", "4a", 0, 0.75, 0.125], ["V", "4b", 0, 0.25, 0.375], ["O", "16h", 0, 0.0632, 0.1995]], "relaxed_in": "r²SCAN", "starting_structure": "a measured one from the Crystallography Open Database"}, "ground_state": {"method": "r²SCAN", "program": "dft", "energy_above_hull_meV_per_atom": 0, "band_gap_eV": 3.32, "magnetic_order": "none"}, "notes_on_the_results": {"notes": ["Other k-points, in another valley or along a flat band, lie so near an edge in energy that whether the gap is direct is too close to tell.", "On 64 k-points, with the screening and the empty bands cut off at 100 eV, G₀W₀'s gap is an unconverged 5.16 eV between the two states that form the edges with the basis correction, but before the bands mix. Extrapolating the mesh, from 32 and 64 points, changes that by 0.00 eV. The DFT code's own correction for the incomplete basis, taken from two further runs on that finer mesh, one without it and one with it and with the program's own choice of bands and screening cutoff, changes it by −0.25 eV. The self-energy's off-diagonal terms, which let the bands mix, are from one more run on that mesh, and change the gap by −0.01 eV. The numerical error is about ±0.25 eV, mostly from the basis. The basis's share of that error isn't measured for this crystal, but is taken as 40% of the correction, and at least 0.25 eV. That of the mixing isn't estimated, and is left out.", "Where r²SCAN mixes Lu's filled 4f levels into the valence top, the off-diagonal terms can undo part of that and raise the top, though no second code has checked by how much.", "The weights Z, the gaps between the same states and any remark on the bands' order are for the states before they mix.", "The compact d and f levels of Lu and V converge very slowly with the basis in GW, so where they form a band edge, the gap rests on the DFT code's correction for that basis, and may be off by a few tenths of an eV. Its accuracy isn't established for Lu and V, where the error may be larger.", "Spin–orbit coupling changes r²SCAN's gap by under 0.02 eV.", "The quasiparticle equation is linearised, but for the off-diagonal terms' effect, which is the difference between its roots with and without them. The weights Z are from the runs without the basis correction.", "The DFT code gives the quasiparticle levels and their correction for the basis, and our own scripts extrapolate them in k-points and interpolate them onto a denser mesh of k-points."]}, "run_times": {"this_property": ["G₀W₀@r²SCAN quasiparticle energies with their ground state (12 atoms, 32 k-points, 409 bands, 100 eV screening cutoff): 3.1 min on 4 vCPUs (AMD EPYC).", "G₀W₀@r²SCAN quasiparticle energies with their ground state (12 atoms, 4×4×4 k-mesh, 409 bands, 100 eV screening cutoff): 4.1 min on 16 vCPUs (AMD EPYC).", "r²SCAN single point with band energies (12 atoms, 4×4×4 k-mesh, bands at 10 k-points): 9 s on 4 vCPUs (Intel Xeon).", "G₀W₀@r²SCAN quasiparticle energies without the basis correction, with their ground state (12 atoms, 4×4×4 k-mesh, 409 bands, 100 eV screening cutoff): 74 s on 4 vCPUs (AMD EPYC).", "G₀W₀@r²SCAN quasiparticle energies with the basis correction, with their ground state (12 atoms, 4×4×4 k-mesh, 315 bands, 100 eV screening cutoff): 84 s on 4 vCPUs (AMD EPYC).", "G₀W₀@r²SCAN quasiparticle energies with the basis correction and off-diagonal terms, with their ground state (12 atoms, 4×4×4 k-mesh, 315 bands, 100 eV screening cutoff): 2.6 min on 4 vCPUs (Intel Xeon).", "r²SCAN+SOC single point with band energies (12 atoms, 4×4×4 k-mesh, with a search for the band edges): 31 s on 16 vCPUs (AMD EPYC).", "Together these used 1.8 vCPU-hours."]}}